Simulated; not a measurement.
{"material": "amorphous Al₂Sr₂O₅ on GaN", "family": "amorphous insulators on GaN and silicon carbide", "design": {"channel": "GaN", "host": "Al", "guest": "Sr", "share": 0.5, "nitrogen": 0}, "what": "one periodic stack of amorphous Al₂Sr₂O₅ and GaN(0001), with two interfaces", "formula": "Al26Ga120Sr26H18N120O74", "method": "Quenched from the melt with the learned potential PET-MAD, and partly relaxed in r²SCAN with the channel's inner planes held. The barriers use this stack's line-up, HSE06 edges for the channel, and dielectric-dependent PBE0 edges for the vibrating glass. The channel is two mirrored halves, whose backs are capped with hydrogen and face each other across a gap.", "check_against_measurements": {"summary": "Barriers for holes were compared with 18 photoemission values from three groups, mostly of simple oxides on GaN. A change of insulator within one group's values was 0.63 eV off, against 1.03 eV for predicting no change, but among the metal oxides alone it was hardly better than predicting no change. Barriers for electrons failed the same check (1.6 eV off, no better than no change), and oxynitrides, the interface's own dipole and the other properties are unchecked.", "properties": {"barrier for holes": {"bar": "missed, with an error in a change of 0.63 eV, where 0.5 was allowed and predicting no change gives 1.03", "least_change_taken_as_resolved": "0.65 eV"}}, "failed": {"barrier for electrons": "an error in a change of 1.63 eV, against a bar of 0.50 and 1.60 for predicting no change"}}, "known_limit": "Against 12 measured cases on GaN and SiC, ten of this method's conduction edges were within about 0.8 eV, as often high as low. MgO's was about 3 eV too low, and that of an oxide of Al and Ti 1.5 eV too high. So a change in the barrier for electrons between insulators was no better than predicting none.", "caveats": ["By our own rule, a cell is partly crystallised if its cations' strongest Bragg peak is over half a perfect crystal's. Glassy ones have 0.15 to 0.4 of it, and some lie between.", "The hybrid's gaps of these glasses can miss those of real films by about 2 eV either way. Silica's is 9.9 eV against a measured 8.9 (Afanas'ev and Stesmans, 2000), and MgO's barriers on GaN are 2.3 eV for holes and 0.1 for electrons, against a measured 1.2 and 2.8 (Supardan and colleagues, 2019)."], "against_photoemission": "This very pair wasn't compared. In the check's Al₂O₃ on GaN, the insulator's conduction edge over the channel's valence edge is 0.13 eV above the median of 3 series of measurements (whose values span 0.8 eV), and the barrier for holes is within 0.1 eV of the median of 2 series of measurements (whose values span 0.8 eV). In the check's Al₀.₆₄Ti₀.₃₆O₁.₆₈ on GaN, the insulator's conduction edge over the channel's valence edge is 1.55 eV above one group's measured value, and the barrier for holes is 0.66 eV above one group's measured value. This design may miss by another amount.", "quench_ps": 13.8, "partly_crystallised": false, "strongest_bragg_peak_of_the_cations": 0.232, "barriers_ev": {"electrons": 2.413, "holes": 0.574}, "r2scan_gap_at_one_k_point_ev": 1.181, "largest_force_left_ev_angstrom": 0.052, "structure_from_learned_potential": {"lattice_angstrom": [[9.567, 5.524, 0.0], [-9.567, 5.524, 0.0], [0.0, 0.0, 49.339]], "sites_fractional": [["Ga", 0.9987, 0.4975, 0.569], ["Ga", 0.1698, 0.831, 0.568], ["Ga", 0.9992, 0.9998, 0.567], ["Ga", 0.164, 0.3309, 0.5648], ["Ga", 0.3338, 0.661, 0.5693], ["Ga", 0.331, 0.1639, 0.5696], ["Ga", 0.4969, 0.4941, 0.5687], ["Ga", 0.667, 0.831, 0.5714], ["Ga", 0.4979, 0.9986, 0.5703], ["Ga", 0.6688, 0.341, 0.5689], ["Ga", 0.8358, 0.6669, 0.5685], ["Ga", 0.8295, 0.1665, 0.5688], ["N", 0.1686, 0.6636, 0.5557], ["N", 0.3334, 0.9982, 0.5559], ["N", 0.1663, 0.1637, 0.5549], ["N", 0.3337, 0.4969, 0.5546], ["N", 0.5016, 0.8331, 0.5576], ["N", 0.497, 0.3294, 0.5556], ["N", 0.6657, 0.6635, 0.557], ["N", 0.8297, 0.9981, 0.5559], ["N", 0.663, 0.1675, 0.5573], ["N", 0.8358, 0.5031, 0.5548], ["N", 0.0033, 0.8344, 0.5557], ["N", 0.9964, 0.3319, 0.5549], ["Ga", 0.1669, 0.6658, 0.5162], ["Ga", 0.3337, 0.9999, 0.5163], ["Ga", 0.1672, 0.1658, 0.5155], ["Ga", 0.3342, 0.5004, 0.5155], ["Ga", 0.5006, 0.8336, 0.517], ["Ga", 0.4995, 0.3327, 0.5162], ["Ga", 0.6666, 0.6665, 0.5167], ["Ga", 0.8321, 0.9995, 0.5163], ["Ga", 0.6658, 0.1668, 0.5167], ["Ga", 0.8337, 0.5005, 0.5158], ["Ga", 0.0006, 0.8332, 0.5159], ["Ga", 0.9988, 0.3334, 0.5156], ["N", 0.0, 0.5, 0.5031], ["N", 0.1667, 0.8333, 0.5031], ["N", 0.0, 0.0, 0.5031], ["N", 0.1667, 0.3333, 0.5031], ["N", 0.3333, 0.6667, 0.5031], ["N", 0.3333, 0.1667, 0.5031], ["N", 0.5, 0.5, 0.5031], ["N", 0.6667, 0.8333, 0.5031], ["N", 0.5, 0.0, 0.5031], ["N", 0.6667, 0.3333, 0.5031], ["N", 0.8333, 0.6667, 0.5031], ["N", 0.8333, 0.1667, 0.5031], ["Ga", 0.0, 0.5, 0.4634], ["Ga", 0.1667, 0.8333, 0.4634], ["Ga", 0.0, 0.0, 0.4634], ["Ga", 0.1667, 0.3333, 0.4634], ["Ga", 0.3333, 0.6667, 0.4634], ["Ga", 0.3333, 0.1667, 0.4634], ["Ga", 0.5, 0.5, 0.4634], ["Ga", 0.6667, 0.8333, 0.4634], ["Ga", 0.5, 0.0, 0.4634], ["Ga", 0.6667, 0.3333, 0.4634], ["Ga", 0.8333, 0.6667, 0.4634], ["Ga", 0.8333, 0.1667, 0.4634], ["N", 0.1667, 0.6667, 0.4504], ["N", 0.3333, 1.0, 0.4504], ["N", 0.1667, 0.1667, 0.4504], ["N", 0.3333, 0.5, 0.4504], ["N", 0.5, 0.8333, 0.4504], ["N", 0.5, 0.3333, 0.4504], ["N", 0.6667, 0.6667, 0.4504], ["N", 0.8333, 1.0, 0.4504], ["N", 0.6667, 0.1667, 0.4504], ["N", 0.8333, 0.5, 0.4504], ["N", 0.0, 0.8333, 0.4504], ["N", 1.0, 0.3333, 0.4504], ["Ga", 0.1667, 0.6667, 0.4108], ["Ga", 0.3333, 1.0, 0.4108], ["Ga", 0.1667, 0.1667, 0.4108], ["Ga", 0.3333, 0.5, 0.4108], ["Ga", 0.5, 0.8333, 0.4108], ["Ga", 0.5, 0.3333, 0.4108], ["Ga", 0.6667, 0.6667, 0.4108], ["Ga", 0.8333, 1.0, 0.4108], ["Ga", 0.6667, 0.1667, 0.4108], ["Ga", 0.8333, 0.5, 0.4108], ["Ga", 0.0, 0.8333, 0.4108], ["Ga", 1.0, 0.3333, 0.4108], ["N", 0.0, 0.5, 0.3978], ["N", 0.1667, 0.8333, 0.3978], ["N", 0.0, 0.0, 0.3978], ["N", 0.1667, 0.3333, 0.3978], ["N", 0.3333, 0.6667, 0.3978], ["N", 0.3333, 0.1667, 0.3978], ["N", 0.5, 0.5, 0.3978], ["N", 0.6667, 0.8333, 0.3978], ["N", 0.5, 0.0, 0.3978], ["N", 0.6667, 0.3333, 0.3978], ["N", 0.8333, 0.6667, 0.3978], ["N", 0.8333, 0.1667, 0.3978], ["Ga", 0.0, 0.5, 0.3581], ["Ga", 0.1667, 0.8333, 0.3581], ["Ga", 0.0, 0.0, 0.3581], ["Ga", 0.1667, 0.3333, 0.3581], ["Ga", 0.3333, 0.6667, 0.3581], ["Ga", 0.3333, 0.1667, 0.3581], ["Ga", 0.5, 0.5, 0.3581], ["Ga", 0.6667, 0.8333, 0.3581], ["Ga", 0.5, 0.0, 0.3581], ["Ga", 0.6667, 0.3333, 0.3581], ["Ga", 0.8333, 0.6667, 0.3581], ["Ga", 0.8333, 0.1667, 0.3581], ["N", 0.1667, 0.6667, 0.3451], ["N", 0.3333, 1.0, 0.3451], ["N", 0.1667, 0.1667, 0.3451], ["N", 0.3333, 0.5, 0.3451], ["N", 0.5, 0.8333, 0.3451], ["N", 0.5, 0.3333, 0.3451], ["N", 0.6667, 0.6667, 0.3451], ["N", 0.8333, 1.0, 0.3451], ["N", 0.6667, 0.1667, 0.3451], ["N", 0.8333, 0.5, 0.3451], ["N", 0.0, 0.8333, 0.3451], ["N", 1.0, 0.3333, 0.3451], ["H", 0.3333, 1.0, 0.3245], ["H", 0.1667, 0.1667, 0.3245], ["H", 0.3333, 0.5, 0.3245], ["H", 0.5, 0.8333, 0.3245], ["H", 0.6667, 0.6667, 0.3245], ["H", 0.6667, 0.1667, 0.3245], ["H", 0.8333, 0.5, 0.3245], ["H", 0.0, 0.8333, 0.3245], ["H", 1.0, 0.3333, 0.3245], ["Ga", 0.0047, 0.5047, 0.0029], ["Ga", 0.1648, 0.8323, 0.9995], ["Ga", 0.0087, 0.9991, 0.9978], ["Ga", 0.147, 0.3204, 0.9996], ["Ga", 0.3348, 0.6655, 0.9992], ["Ga", 0.3369, 0.1694, 0.0007], ["Ga", 0.4994, 0.4948, 0.9974], ["Ga", 0.6699, 0.8441, 0.9978], ["Ga", 0.5016, 0.9998, 0.0074], ["Ga", 0.6692, 0.3319, 0.0008], ["Ga", 0.8354, 0.667, 0.0028], ["Ga", 0.8581, 0.1762, 0.0005], ["N", 0.1721, 0.6714, 0.0133], ["N", 0.3329, 0.9982, 0.0132], ["N", 0.1684, 0.1666, 0.0128], ["N", 0.3274, 0.4921, 0.0101], ["N", 0.5005, 0.8314, 0.0133], ["N", 0.506, 0.3355, 0.0135], ["N", 0.6637, 0.6696, 0.0109], ["N", 0.8407, 0.0008, 0.0123], ["N", 0.6757, 0.1649, 0.0115], ["N", 0.8339, 0.4981, 0.0144], ["N", 0.0032, 0.8339, 0.0138], ["N", 0.0024, 0.3442, 0.0168], ["Ga", 0.1677, 0.6677, 0.0528], ["Ga", 0.331, 0.9995, 0.0534], ["Ga", 0.166, 0.1664, 0.0523], ["Ga", 0.3322, 0.498, 0.0513], ["Ga", 0.5003, 0.8308, 0.0533], ["Ga", 0.5009, 0.3345, 0.0527], ["Ga", 0.6653, 0.6668, 0.0516], ["Ga", 0.8347, 0.9994, 0.052], ["Ga", 0.6703, 0.1687, 0.0531], ["Ga", 0.8337, 0.4998, 0.0535], ["Ga", 0.0008, 0.8344, 0.0529], ["Ga", 0.0008, 0.3348, 0.0546], ["N", 0.0, 0.5, 0.0656], ["N", 0.1667, 0.8333, 0.0656], ["N", 0.0, 0.0, 0.0656], ["N", 0.1667, 0.3333, 0.0656], ["N", 0.3333, 0.6667, 0.0656], ["N", 0.3333, 0.1667, 0.0656], ["N", 0.5, 0.5, 0.0656], ["N", 0.6667, 0.8333, 0.0656], ["N", 0.5, 0.0, 0.0656], ["N", 0.6667, 0.3333, 0.0656], ["N", 0.8333, 0.6667, 0.0656], ["N", 0.8333, 0.1667, 0.0656], ["Ga", 0.0, 0.5, 0.1053], ["Ga", 0.1667, 0.8333, 0.1053], ["Ga", 0.0, 0.0, 0.1053], ["Ga", 0.1667, 0.3333, 0.1053], ["Ga", 0.3333, 0.6667, 0.1053], ["Ga", 0.3333, 0.1667, 0.1053], ["Ga", 0.5, 0.5, 0.1053], ["Ga", 0.6667, 0.8333, 0.1053], ["Ga", 0.5, 0.0, 0.1053], ["Ga", 0.6667, 0.3333, 0.1053], ["Ga", 0.8333, 0.6667, 0.1053], ["Ga", 0.8333, 0.1667, 0.1053], ["N", 0.1667, 0.6667, 0.1183], ["N", 0.3333, 1.0, 0.1183], ["N", 0.1667, 0.1667, 0.1183], ["N", 0.3333, 0.5, 0.1183], ["N", 0.5, 0.8333, 0.1183], ["N", 0.5, 0.3333, 0.1183], ["N", 0.6667, 0.6667, 0.1183], ["N", 0.8333, 1.0, 0.1183], ["N", 0.6667, 0.1667, 0.1183], ["N", 0.8333, 0.5, 0.1183], ["N", 0.0, 0.8333, 0.1183], ["N", 1.0, 0.3333, 0.1183], ["Ga", 0.1667, 0.6667, 0.1579], ["Ga", 0.3333, 1.0, 0.1579], ["Ga", 0.1667, 0.1667, 0.1579], ["Ga", 0.3333, 0.5, 0.1579], ["Ga", 0.5, 0.8333, 0.1579], ["Ga", 0.5, 0.3333, 0.1579], ["Ga", 0.6667, 0.6667, 0.1579], ["Ga", 0.8333, 1.0, 0.1579], ["Ga", 0.6667, 0.1667, 0.1579], ["Ga", 0.8333, 0.5, 0.1579], ["Ga", 0.0, 0.8333, 0.1579], ["Ga", 1.0, 0.3333, 0.1579], ["N", 0.0, 0.5, 0.1709], ["N", 0.1667, 0.8333, 0.1709], ["N", 0.0, 0.0, 0.1709], ["N", 0.1667, 0.3333, 0.1709], ["N", 0.3333, 0.6667, 0.1709], ["N", 0.3333, 0.1667, 0.1709], ["N", 0.5, 0.5, 0.1709], ["N", 0.6667, 0.8333, 0.1709], ["N", 0.5, 0.0, 0.1709], ["N", 0.6667, 0.3333, 0.1709], ["N", 0.8333, 0.6667, 0.1709], ["N", 0.8333, 0.1667, 0.1709], ["Ga", 0.0, 0.5, 0.2106], ["Ga", 0.1667, 0.8333, 0.2106], ["Ga", 0.0, 0.0, 0.2106], ["Ga", 0.1667, 0.3333, 0.2106], ["Ga", 0.3333, 0.6667, 0.2106], ["Ga", 0.3333, 0.1667, 0.2106], ["Ga", 0.5, 0.5, 0.2106], ["Ga", 0.6667, 0.8333, 0.2106], ["Ga", 0.5, 0.0, 0.2106], ["Ga", 0.6667, 0.3333, 0.2106], ["Ga", 0.8333, 0.6667, 0.2106], ["Ga", 0.8333, 0.1667, 0.2106], ["N", 0.1667, 0.6667, 0.2235], ["N", 0.3333, 1.0, 0.2235], ["N", 0.1667, 0.1667, 0.2235], ["N", 0.3333, 0.5, 0.2235], ["N", 0.5, 0.8333, 0.2235], ["N", 0.5, 0.3333, 0.2235], ["N", 0.6667, 0.6667, 0.2235], ["N", 0.8333, 1.0, 0.2235], ["N", 0.6667, 0.1667, 0.2235], ["N", 0.8333, 0.5, 0.2235], ["N", 0.0, 0.8333, 0.2235], ["N", 1.0, 0.3333, 0.2235], ["H", 0.3333, 1.0, 0.2442], ["H", 0.1667, 0.1667, 0.2442], ["H", 0.3333, 0.5, 0.2442], ["H", 0.5, 0.8333, 0.2442], ["H", 0.6667, 0.6667, 0.2442], ["H", 0.6667, 0.1667, 0.2442], ["H", 0.8333, 0.5, 0.2442], ["H", 0.0, 0.8333, 0.2442], ["H", 1.0, 0.3333, 0.2442], ["Sr", 0.8406, 0.664, 0.6843], ["O", 0.3318, 0.9844, 0.6497], ["O", 0.2578, 0.9759, 0.9173], ["Sr", 0.356, 0.289, 0.7716], ["Sr", 0.5297, 0.6989, 0.6484], ["O", 0.6945, 0.1547, 0.6835], ["O", 0.0267, 0.9744, 0.9616], ["O", 0.9999, 0.2294, 0.9724], ["O", 0.4793, 0.0391, 0.8833], ["O", 0.8169, 0.4611, 0.919], ["Sr", 0.9983, 0.3873, 0.911], ["Al", 0.0039, 0.6628, 0.6184], ["O", 0.1492, 0.5902, 0.7529], ["O", 0.7756, 0.9033, 0.89], ["Al", 0.4201, 0.3082, 0.9433], ["O", 0.9845, 0.8662, 0.8584], ["Al", 0.6553, 0.7888, 0.7214], ["O", 0.986, 0.0115, 0.6055], ["Al", 0.1453, 0.3245, 0.6701], ["O", 0.3634, 0.1693, 0.9654], ["O", 0.656, 0.6321, 0.7169], ["O", 0.5661, 0.81, 0.6934], ["O", 0.3086, 0.1775, 0.8757], ["Al", 0.5751, 0.6901, 0.7798], ["O", 0.3907, 0.0926, 0.7758], ["Al", 0.8565, 0.5087, 0.9532], ["O", 0.0208, 0.184, 0.6498], ["Sr", 0.9821, 0.9175, 0.7541], ["O", 0.2639, 0.2471, 0.8164], ["O", 0.7114, 0.3449, 0.9639], ["Al", 0.2099, 0.2398, 0.8924], ["O", 0.322, 0.1457, 0.6065], ["Al", 0.1439, 0.6169, 0.6669], ["O", 0.0149, 0.6527, 0.6533], ["Sr", 0.1921, 0.6123, 0.8], ["Al", 0.8481, 0.8444, 0.6207], ["O", 0.2961, 0.8824, 0.7355], ["O", 0.8494, 0.1804, 0.606], ["O", 0.883, 0.8705, 0.655], ["Al", 0.1421, 0.7206, 0.7328], ["O", 0.4865, 0.1583, 0.7182], ["O", 0.7612, 0.7909, 0.7824], ["O", 0.549, 0.7708, 0.7504], ["Al", 0.1736, 0.6689, 0.9492], ["O", 0.262, 0.8259, 0.8278], ["O", 0.8203, 0.9376, 0.7262], ["Sr", 0.4285, 0.4984, 0.8291], ["O", 0.6066, 0.6075, 0.9025], ["O", 0.6807, 0.0228, 0.8161], ["O", 0.1563, 0.3201, 0.6029], ["Al", 0.2071, 0.228, 0.7142], ["O", 0.9197, 0.3483, 0.8668], ["Al", 0.9978, 0.1765, 0.6155], ["O", 0.9572, 0.8245, 0.9149], ["O", 0.6495, 0.6818, 0.8504], ["Sr", 0.3695, 0.5555, 0.9197], ["O", 0.6802, 0.3871, 0.6046], ["Sr", 0.7364, 0.5404, 0.7509], ["Sr", 0.7161, 0.1077, 0.8611], ["Al", 0.1058, 0.911, 0.9377], ["O", 0.4807, 0.7662, 0.8909], ["O", 0.2099, 0.0962, 0.7343], ["Sr", 0.8155, 0.9007, 0.8254], ["O", 0.8512, 0.6471, 0.9666], ["Sr", 0.8152, 0.3268, 0.6416], ["Sr", 0.836, 0.0449, 0.6839], ["Al", 0.3054, 0.4647, 0.6175], ["O", 0.8808, 0.7119, 0.6064], ["O", 0.514, 0.2546, 0.9198], ["O", 0.7433, 0.4178, 0.7067], ["O", 0.993, 0.1508, 0.8436], ["Al", 0.3184, 0.8498, 0.6273], ["O", 0.0671, 0.2572, 0.7056], ["Al", 0.0946, 0.2194, 0.8129], ["Sr", 0.5033, 0.3816, 0.6898], ["Sr", 0.5177, 0.9349, 0.9267], ["O", 0.2445, 0.2242, 0.6798], ["O", 0.5025, 0.4769, 0.96], ["O", 0.1687, 0.8044, 0.6065], ["Sr", 0.8875, 0.0622, 0.9376], ["O", 0.9794, 0.7102, 0.7359], ["Sr", 0.2877, 0.7951, 0.8746], ["Al", 0.3877, 0.1133, 0.8977], ["O", 0.31, 0.7354, 0.6524], ["Al", 0.0532, 0.3265, 0.8536], ["O", 0.6693, 0.8825, 0.9615], ["O", 0.4696, 0.9908, 0.6087], ["Al", 0.6813, 0.2871, 0.9285], ["O", 0.4638, 0.4645, 0.6067], ["O", 0.5414, 0.5154, 0.7831], ["O", 0.9831, 0.508, 0.6056], ["Al", 0.6707, 0.235, 0.7127], ["O", 0.3046, 0.4563, 0.6528], ["O", 0.128, 0.3959, 0.8214], ["Sr", 0.8119, 0.6171, 0.8776], ["O", 0.7665, 0.2284, 0.7406], ["O", 0.3408, 0.631, 0.6057], ["Al", 0.9531, 0.9345, 0.8875], ["Al", 0.6207, 0.7422, 0.881], ["O", 0.3283, 0.6825, 0.9621], ["O", 0.69, 0.8213, 0.6084], ["Al", 0.349, 0.0572, 0.7414], ["Sr", 0.4378, 0.9383, 0.6901], ["O", 0.7359, 0.1674, 0.923], ["Sr", 0.4582, 0.9272, 0.7956], ["O", 0.531, 0.2701, 0.6461], ["O", 0.0608, 0.4335, 0.6687], ["O", 0.2932, 0.3132, 0.9234], ["Sr", 0.2171, 0.0232, 0.8343], ["O", 0.0445, 0.1039, 0.9009], ["O", 0.6416, 0.5512, 0.6523], ["O", 0.1567, 0.8119, 0.9613], ["O", 0.3402, 0.3838, 0.7279], ["O", 0.1717, 0.6636, 0.7011], ["Al", 0.4365, 0.1207, 0.6269], ["Sr", 0.7237, 0.7156, 0.941], ["Sr", 0.3455, 0.6005, 0.7253], ["Sr", 0.9757, 0.4093, 0.7187], ["O", 0.1759, 0.6312, 0.9154], ["O", 0.0161, 0.52, 0.9636], ["O", 0.1874, 0.3787, 0.8792], ["Sr", 0.7823, 0.0582, 0.7669], ["Al", 0.5799, 0.4259, 0.6268], ["O", 0.4388, 0.6843, 0.801], ["Sr", 0.1444, 0.0386, 0.6479], ["O", 0.0062, 0.1066, 0.7866]]}, "structure_after_r2scan": {"lattice_angstrom": [[9.567, 5.524, 0.0], [-9.567, 5.524, 0.0], [0.0, 0.0, 49.339]], "sites_fractional": [["Ga", 0.9976, 0.4979, 0.569], ["Ga", 0.168, 0.8311, 0.5679], ["Ga", 0.9979, 0.9999, 0.5672], ["Ga", 0.1629, 0.3311, 0.565], ["Ga", 0.3323, 0.6611, 0.5692], ["Ga", 0.3292, 0.1636, 0.5694], ["Ga", 0.495, 0.4936, 0.5688], ["Ga", 0.6654, 0.8308, 0.5711], ["Ga", 0.4959, 0.9985, 0.5702], ["Ga", 0.6675, 0.3418, 0.5688], ["Ga", 0.8337, 0.6661, 0.5686], ["Ga", 0.8282, 0.1667, 0.5688], ["N", 0.1676, 0.6641, 0.5556], ["N", 0.3319, 0.9979, 0.5556], ["N", 0.1646, 0.1638, 0.5549], ["N", 0.3325, 0.4967, 0.5545], ["N", 0.5001, 0.8333, 0.5574], ["N", 0.4953, 0.3293, 0.5554], ["N", 0.6642, 0.6629, 0.5568], ["N", 0.8288, 0.9984, 0.5557], ["N", 0.6616, 0.1677, 0.5572], ["N", 0.835, 0.5035, 0.5546], ["N", 0.0016, 0.8344, 0.5556], ["N", 0.9955, 0.3323, 0.5548], ["Ga", 0.1668, 0.6659, 0.5163], ["Ga", 0.3335, 0.9999, 0.5163], ["Ga", 0.167, 0.1659, 0.5157], ["Ga", 0.334, 0.5003, 0.5156], ["Ga", 0.5004, 0.8337, 0.5171], ["Ga", 0.4993, 0.3328, 0.5163], ["Ga", 0.6664, 0.6662, 0.5168], ["Ga", 0.8321, 0.9996, 0.5164], ["Ga", 0.6656, 0.1668, 0.5169], ["Ga", 0.8338, 0.5007, 0.5159], ["Ga", 0.0004, 0.8334, 0.516], ["Ga", 0.9988, 0.3336, 0.5157], ["N", 0.0, 0.5, 0.5031], ["N", 0.1667, 0.8333, 0.5031], ["N", 0.0, 0.0, 0.5031], ["N", 0.1667, 0.3333, 0.5031], ["N", 0.3333, 0.6667, 0.5031], ["N", 0.3333, 0.1667, 0.5031], ["N", 0.5, 0.5, 0.5031], ["N", 0.6667, 0.8333, 0.5031], ["N", 0.5, 0.0, 0.5031], ["N", 0.6667, 0.3333, 0.5031], ["N", 0.8333, 0.6667, 0.5031], ["N", 0.8333, 0.1667, 0.5031], ["Ga", 0.0, 0.5, 0.4634], ["Ga", 0.1667, 0.8333, 0.4634], ["Ga", 0.0, 0.0, 0.4634], ["Ga", 0.1667, 0.3333, 0.4634], ["Ga", 0.3333, 0.6667, 0.4634], ["Ga", 0.3333, 0.1667, 0.4634], ["Ga", 0.5, 0.5, 0.4634], ["Ga", 0.6667, 0.8333, 0.4634], ["Ga", 0.5, 0.0, 0.4634], ["Ga", 0.6667, 0.3333, 0.4634], ["Ga", 0.8333, 0.6667, 0.4634], ["Ga", 0.8333, 0.1667, 0.4634], ["N", 0.1667, 0.6667, 0.4504], ["N", 0.3333, 1.0, 0.4504], ["N", 0.1667, 0.1667, 0.4504], ["N", 0.3333, 0.5, 0.4504], ["N", 0.5, 0.8333, 0.4504], ["N", 0.5, 0.3333, 0.4504], ["N", 0.6667, 0.6667, 0.4504], ["N", 0.8333, 1.0, 0.4504], ["N", 0.6667, 0.1667, 0.4504], ["N", 0.8333, 0.5, 0.4504], ["N", 0.0, 0.8333, 0.4504], ["N", 1.0, 0.3333, 0.4504], ["Ga", 0.1667, 0.6667, 0.4108], ["Ga", 0.3333, 1.0, 0.4108], ["Ga", 0.1667, 0.1667, 0.4108], ["Ga", 0.3333, 0.5, 0.4108], ["Ga", 0.5, 0.8333, 0.4108], ["Ga", 0.5, 0.3333, 0.4108], ["Ga", 0.6667, 0.6667, 0.4108], ["Ga", 0.8333, 1.0, 0.4108], ["Ga", 0.6667, 0.1667, 0.4108], ["Ga", 0.8333, 0.5, 0.4108], ["Ga", 0.0, 0.8333, 0.4108], ["Ga", 1.0, 0.3333, 0.4108], ["N", 0.0, 0.5, 0.3978], ["N", 0.1667, 0.8333, 0.3978], ["N", 0.0, 0.0, 0.3978], ["N", 0.1667, 0.3333, 0.3978], ["N", 0.3333, 0.6667, 0.3978], ["N", 0.3333, 0.1667, 0.3978], ["N", 0.5, 0.5, 0.3978], ["N", 0.6667, 0.8333, 0.3978], ["N", 0.5, 0.0, 0.3978], ["N", 0.6667, 0.3333, 0.3978], ["N", 0.8333, 0.6667, 0.3978], ["N", 0.8333, 0.1667, 0.3978], ["Ga", 0.0, 0.5, 0.3581], ["Ga", 0.1667, 0.8333, 0.3581], ["Ga", 0.0, 0.0, 0.3581], ["Ga", 0.1667, 0.3333, 0.3581], ["Ga", 0.3333, 0.6667, 0.3581], ["Ga", 0.3333, 0.1667, 0.3581], ["Ga", 0.5, 0.5, 0.3581], ["Ga", 0.6667, 0.8333, 0.3581], ["Ga", 0.5, 0.0, 0.3581], ["Ga", 0.6667, 0.3333, 0.3581], ["Ga", 0.8333, 0.6667, 0.3581], ["Ga", 0.8333, 0.1667, 0.3581], ["N", 0.1667, 0.6667, 0.3451], ["N", 0.3333, 1.0, 0.3451], ["N", 0.1667, 0.1667, 0.3451], ["N", 0.3333, 0.5, 0.3451], ["N", 0.5, 0.8333, 0.3451], ["N", 0.5, 0.3333, 0.3451], ["N", 0.6667, 0.6667, 0.3451], ["N", 0.8333, 1.0, 0.3451], ["N", 0.6667, 0.1667, 0.3451], ["N", 0.8333, 0.5, 0.3451], ["N", 0.0, 0.8333, 0.3451], ["N", 1.0, 0.3333, 0.3451], ["H", 0.3333, 1.0, 0.3245], ["H", 0.1667, 0.1667, 0.3245], ["H", 0.3333, 0.5, 0.3245], ["H", 0.5, 0.8333, 0.3245], ["H", 0.6667, 0.6667, 0.3245], ["H", 0.6667, 0.1667, 0.3245], ["H", 0.8333, 0.5, 0.3245], ["H", 0.0, 0.8333, 0.3245], ["H", 1.0, 0.3333, 0.3245], ["Ga", 0.0038, 0.5051, 0.0024], ["Ga", 0.1645, 0.8332, 0.9992], ["Ga", 0.0081, 1.0, 0.9973], ["Ga", 0.1464, 0.3209, 0.9992], ["Ga", 0.3339, 0.6658, 0.9988], ["Ga", 0.3361, 0.1702, 0.0004], ["Ga", 0.4985, 0.4953, 0.9971], ["Ga", 0.6694, 0.8447, 0.9975], ["Ga", 0.5016, 0.0002, 0.0068], ["Ga", 0.6688, 0.333, 0.0006], ["Ga", 0.8347, 0.6681, 0.0023], ["Ga", 0.8576, 0.1771, 0.0002], ["N", 0.1713, 0.6717, 0.0132], ["N", 0.333, 0.9992, 0.013], ["N", 0.1675, 0.1671, 0.0128], ["N", 0.3272, 0.493, 0.0101], ["N", 0.4999, 0.8317, 0.0131], ["N", 0.5056, 0.3359, 0.0134], ["N", 0.6631, 0.6701, 0.0109], ["N", 0.8406, 0.0019, 0.0122], ["N", 0.6754, 0.166, 0.0115], ["N", 0.8338, 0.4993, 0.0142], ["N", 0.0029, 0.8346, 0.0136], ["N", 0.0023, 0.3451, 0.0166], ["Ga", 0.1675, 0.6677, 0.0526], ["Ga", 0.331, 0.9996, 0.0531], ["Ga", 0.1658, 0.1665, 0.0522], ["Ga", 0.3319, 0.4978, 0.0511], ["Ga", 0.5001, 0.8308, 0.0531], ["Ga", 0.5008, 0.3346, 0.0525], ["Ga", 0.6652, 0.6669, 0.0514], ["Ga", 0.8348, 0.9995, 0.0518], ["Ga", 0.6703, 0.1688, 0.0528], ["Ga", 0.8338, 0.5, 0.0532], ["Ga", 0.0007, 0.8344, 0.0526], ["Ga", 0.0009, 0.335, 0.0544], ["N", 0.0, 0.5, 0.0656], ["N", 0.1667, 0.8333, 0.0656], ["N", 0.0, 0.0, 0.0656], ["N", 0.1667, 0.3333, 0.0656], ["N", 0.3333, 0.6667, 0.0656], ["N", 0.3333, 0.1667, 0.0656], ["N", 0.5, 0.5, 0.0656], ["N", 0.6667, 0.8333, 0.0656], ["N", 0.5, 0.0, 0.0656], ["N", 0.6667, 0.3333, 0.0656], ["N", 0.8333, 0.6667, 0.0656], ["N", 0.8333, 0.1667, 0.0656], ["Ga", 0.0, 0.5, 0.1053], ["Ga", 0.1667, 0.8333, 0.1053], ["Ga", 0.0, 0.0, 0.1053], ["Ga", 0.1667, 0.3333, 0.1053], ["Ga", 0.3333, 0.6667, 0.1053], ["Ga", 0.3333, 0.1667, 0.1053], ["Ga", 0.5, 0.5, 0.1053], ["Ga", 0.6667, 0.8333, 0.1053], ["Ga", 0.5, 0.0, 0.1053], ["Ga", 0.6667, 0.3333, 0.1053], ["Ga", 0.8333, 0.6667, 0.1053], ["Ga", 0.8333, 0.1667, 0.1053], ["N", 0.1667, 0.6667, 0.1183], ["N", 0.3333, 1.0, 0.1183], ["N", 0.1667, 0.1667, 0.1183], ["N", 0.3333, 0.5, 0.1183], ["N", 0.5, 0.8333, 0.1183], ["N", 0.5, 0.3333, 0.1183], ["N", 0.6667, 0.6667, 0.1183], ["N", 0.8333, 1.0, 0.1183], ["N", 0.6667, 0.1667, 0.1183], ["N", 0.8333, 0.5, 0.1183], ["N", 0.0, 0.8333, 0.1183], ["N", 1.0, 0.3333, 0.1183], ["Ga", 0.1667, 0.6667, 0.1579], ["Ga", 0.3333, 1.0, 0.1579], ["Ga", 0.1667, 0.1667, 0.1579], ["Ga", 0.3333, 0.5, 0.1579], ["Ga", 0.5, 0.8333, 0.1579], ["Ga", 0.5, 0.3333, 0.1579], ["Ga", 0.6667, 0.6667, 0.1579], ["Ga", 0.8333, 1.0, 0.1579], ["Ga", 0.6667, 0.1667, 0.1579], ["Ga", 0.8333, 0.5, 0.1579], ["Ga", 0.0, 0.8333, 0.1579], ["Ga", 1.0, 0.3333, 0.1579], ["N", 0.0, 0.5, 0.1709], ["N", 0.1667, 0.8333, 0.1709], ["N", 0.0, 0.0, 0.1709], ["N", 0.1667, 0.3333, 0.1709], ["N", 0.3333, 0.6667, 0.1709], ["N", 0.3333, 0.1667, 0.1709], ["N", 0.5, 0.5, 0.1709], ["N", 0.6667, 0.8333, 0.1709], ["N", 0.5, 0.0, 0.1709], ["N", 0.6667, 0.3333, 0.1709], ["N", 0.8333, 0.6667, 0.1709], ["N", 0.8333, 0.1667, 0.1709], ["Ga", 0.0, 0.5, 0.2106], ["Ga", 0.1667, 0.8333, 0.2106], ["Ga", 0.0, 0.0, 0.2106], ["Ga", 0.1667, 0.3333, 0.2106], ["Ga", 0.3333, 0.6667, 0.2106], ["Ga", 0.3333, 0.1667, 0.2106], ["Ga", 0.5, 0.5, 0.2106], ["Ga", 0.6667, 0.8333, 0.2106], ["Ga", 0.5, 0.0, 0.2106], ["Ga", 0.6667, 0.3333, 0.2106], ["Ga", 0.8333, 0.6667, 0.2106], ["Ga", 0.8333, 0.1667, 0.2106], ["N", 0.1667, 0.6667, 0.2235], ["N", 0.3333, 1.0, 0.2235], ["N", 0.1667, 0.1667, 0.2235], ["N", 0.3333, 0.5, 0.2235], ["N", 0.5, 0.8333, 0.2235], ["N", 0.5, 0.3333, 0.2235], ["N", 0.6667, 0.6667, 0.2235], ["N", 0.8333, 1.0, 0.2235], ["N", 0.6667, 0.1667, 0.2235], ["N", 0.8333, 0.5, 0.2235], ["N", 0.0, 0.8333, 0.2235], ["N", 1.0, 0.3333, 0.2235], ["H", 0.3333, 1.0, 0.2442], ["H", 0.1667, 0.1667, 0.2442], ["H", 0.3333, 0.5, 0.2442], ["H", 0.5, 0.8333, 0.2442], ["H", 0.6667, 0.6667, 0.2442], ["H", 0.6667, 0.1667, 0.2442], ["H", 0.8333, 0.5, 0.2442], ["H", 0.0, 0.8333, 0.2442], ["H", 1.0, 0.3333, 0.2442], ["Sr", 0.8371, 0.6669, 0.6844], ["O", 0.3264, 0.9844, 0.6496], ["O", 0.2533, 0.9775, 0.9166], ["Sr", 0.3501, 0.2905, 0.7715], ["Sr", 0.5283, 0.7017, 0.649], ["O", 0.6849, 0.1547, 0.6825], ["O", 0.0235, 0.9753, 0.9611], ["O", 0.999, 0.2312, 0.9721], ["O", 0.4766, 0.0429, 0.8828], ["O", 0.8109, 0.4629, 0.9188], ["Sr", 0.9907, 0.3912, 0.91], ["Al", 0.001, 0.6637, 0.6184], ["O", 0.1399, 0.591, 0.7532], ["O", 0.7689, 0.8935, 0.8924], ["Al", 0.4141, 0.3091, 0.943], ["O", 0.9744, 0.8636, 0.8581], ["Al", 0.6504, 0.7892, 0.721], ["O", 0.9818, 0.0122, 0.6055], ["Al", 0.1408, 0.3261, 0.6703], ["O", 0.3556, 0.1697, 0.9649], ["O", 0.6468, 0.6311, 0.7156], ["O", 0.5655, 0.8167, 0.6931], ["O", 0.3046, 0.1794, 0.8752], ["Al", 0.5687, 0.6929, 0.7797], ["O", 0.376, 0.0877, 0.7761], ["Al", 0.8527, 0.5099, 0.9529], ["O", 0.0162, 0.1841, 0.6501], ["Sr", 0.9789, 0.9189, 0.7549], ["O", 0.2575, 0.2505, 0.8162], ["O", 0.7092, 0.345, 0.9637], ["Al", 0.2036, 0.239, 0.8921], ["O", 0.3171, 0.1439, 0.606], ["Al", 0.1393, 0.6172, 0.667], ["O", 0.0128, 0.6566, 0.6533], ["Sr", 0.1822, 0.6152, 0.8001], ["Al", 0.8439, 0.8443, 0.6208], ["O", 0.2875, 0.8821, 0.7349], ["O", 0.847, 0.182, 0.6058], ["O", 0.8762, 0.8708, 0.655], ["Al", 0.134, 0.7201, 0.7326], ["O", 0.4794, 0.1576, 0.7186], ["O", 0.7541, 0.7974, 0.7825], ["O", 0.5438, 0.7707, 0.7499], ["Al", 0.171, 0.6702, 0.9489], ["O", 0.2523, 0.8281, 0.8277], ["O", 0.817, 0.9344, 0.7261], ["Sr", 0.4209, 0.5016, 0.8286], ["O", 0.5949, 0.6007, 0.9017], ["O", 0.6725, 0.026, 0.8155], ["O", 0.153, 0.3207, 0.603], ["Al", 0.202, 0.2297, 0.7143], ["O", 0.9168, 0.3595, 0.8655], ["Al", 0.9945, 0.1774, 0.6159], ["O", 0.9563, 0.8214, 0.9149], ["O", 0.6438, 0.6846, 0.8499], ["Sr", 0.3609, 0.5541, 0.9185], ["O", 0.6794, 0.3948, 0.6039], ["Sr", 0.7277, 0.5428, 0.7498], ["Sr", 0.7108, 0.1199, 0.8592], ["Al", 0.1037, 0.9119, 0.9376], ["O", 0.4738, 0.7654, 0.8898], ["O", 0.203, 0.0969, 0.7343], ["Sr", 0.8081, 0.9045, 0.8254], ["O", 0.8456, 0.6475, 0.9662], ["Sr", 0.8089, 0.3268, 0.6421], ["Sr", 0.8297, 0.0478, 0.6846], ["Al", 0.302, 0.4656, 0.6179], ["O", 0.8792, 0.714, 0.6062], ["O", 0.5091, 0.256, 0.9197], ["O", 0.7362, 0.4165, 0.7064], ["O", 0.9828, 0.1559, 0.8428], ["Al", 0.3139, 0.8502, 0.6274], ["O", 0.0641, 0.2619, 0.7056], ["Al", 0.0887, 0.2238, 0.8125], ["Sr", 0.4981, 0.3838, 0.6894], ["Sr", 0.5197, 0.9369, 0.925], ["O", 0.2396, 0.2249, 0.6799], ["O", 0.4982, 0.4764, 0.9599], ["O", 0.1659, 0.8039, 0.6061], ["Sr", 0.8852, 0.0648, 0.9372], ["O", 0.9714, 0.7105, 0.735], ["Sr", 0.2811, 0.7997, 0.8745], ["Al", 0.3836, 0.1155, 0.8974], ["O", 0.3051, 0.7351, 0.6523], ["Al", 0.0482, 0.3317, 0.8532], ["O", 0.6674, 0.8834, 0.9613], ["O", 0.4643, 0.9905, 0.6084], ["Al", 0.6764, 0.2887, 0.9282], ["O", 0.4588, 0.4633, 0.6065], ["O", 0.5369, 0.5189, 0.7828], ["O", 0.9802, 0.5096, 0.6053], ["Al", 0.6627, 0.2335, 0.7122], ["O", 0.3007, 0.4571, 0.653], ["O", 0.1252, 0.4009, 0.8212], ["Sr", 0.802, 0.6154, 0.8759], ["O", 0.7597, 0.2213, 0.7391], ["O", 0.3371, 0.6303, 0.6054], ["Al", 0.9475, 0.9293, 0.8881], ["Al", 0.6131, 0.7392, 0.8809], ["O", 0.3246, 0.6813, 0.9619], ["O", 0.6864, 0.8199, 0.6079], ["Al", 0.3401, 0.0561, 0.7415], ["Sr", 0.4316, 0.938, 0.6904], ["O", 0.7337, 0.1711, 0.9222], ["Sr", 0.4492, 0.9278, 0.7956], ["O", 0.5284, 0.2714, 0.6453], ["O", 0.0547, 0.4338, 0.6681], ["O", 0.287, 0.3126, 0.9231], ["Sr", 0.2071, 0.0245, 0.8334], ["O", 0.0387, 0.1008, 0.9001], ["O", 0.639, 0.5533, 0.6518], ["O", 0.1556, 0.8137, 0.9611], ["O", 0.3361, 0.3852, 0.7278], ["O", 0.1653, 0.6617, 0.7012], ["Al", 0.4307, 0.1203, 0.6269], ["Sr", 0.7199, 0.7157, 0.9394], ["Sr", 0.338, 0.5995, 0.7261], ["Sr", 0.9684, 0.409, 0.7189], ["O", 0.1713, 0.6334, 0.9151], ["O", 0.0129, 0.5217, 0.9633], ["O", 0.1791, 0.3778, 0.8792], ["Sr", 0.7747, 0.0552, 0.7666], ["Al", 0.5768, 0.4275, 0.6266], ["O", 0.4308, 0.6862, 0.8005], ["Sr", 0.1378, 0.0375, 0.6489], ["O", 0.0026, 0.1118, 0.786]]}, "definitions": "The barrier for holes is the channel's valence edge less the insulator's, and that for electrons is the insulator's conduction edge less the channel's. By our own rule, the glass's valence edge passes over one filled level for every 20 anions, which in oxides usually puts it 0.2 to 0.7 eV under the highest, and with nitrogen can put it further. Its conduction edge passes over up to as many empty levels that are spread over fewer than ten atoms.", "run_times": ["r²SCAN and HSE06 on the channel's crystal (4 atoms): 11 s on 16 vCPUs (Intel Xeon).", "melt, quench and vibrations of the glass with PET-MAD, 6 runs (108 atoms): 1,453 to 2,055 s each on 4 vCPUs (AMD EPYC).", "r²SCAN relaxation of the glass in the DFT code, 6 runs (108 atoms): 130 to 742 s each on 16 vCPUs (AMD EPYC).", "levels of the glass in the DFT code, once with HSE06 and twice with dielectric-dependent PBE0, 6 runs (108 atoms): 203 to 327 s each on 16 vCPUs (AMD EPYC).", "melt and quench of the insulator on the channel with PET-MAD, 10 runs (294 atoms): 889 to 1,935 s each on 16 vCPUs (AMD EPYC, Intel Xeon).", "r²SCAN relaxation of the stack in the DFT code, 10 runs (384 atoms): 499 to 1,219 s each on 16 vCPUs (AMD EPYC, Intel Xeon)."]}